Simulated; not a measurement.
{"formula": "K2Y2USe6", "space_group": "C2/m", "property": "magnetic ground state among collinear orders", "method": {"name": "r²SCAN+rVV10", "program": "dft", "known_error": "On compounds of Ce, Yb and the actinides in our tests, it told rightly whether a magnet has a net moment or is an antiferromagnet in 29 of 41, and gave moments to 30 of 43 that have no magnetic order. Its competing phases and elements may have used any of our builds. Put on one zero, their energies agreed within 0.13 meV per atom in nine of ten, but about one magnetic run in fifty ended in another state."}, "notes": ["The moments are spins alone, and a site's is that within a sphere whose radius is about 0.4 of its atom's shortest bond.", "The values with spin–orbit coupling rest on a further run, with no atom moved and the spins started along c. All the others leave it out. A small change in an actinide's spin doesn't show that the coupling matters little.", "A partly filled 5f shell has several states in r²SCAN, and a calculation can end in one that is up to 0.1 eV per atom above the lowest, with another gap and another ranking of the magnetic orders.", "The moments on uranium are the spins alone, without the orbital moment, which opposes the spin and is usually as large or larger. The real moments on uranium, and their order, may be quite different, or they may vanish.", "The fillings of the 5f orbitals in these states weren't compared, so some of the difference between them may not be a coupling of the spins.", "r²SCAN puts the filled 5f levels of uranium too high and the empty ones too low, so the real gap may be much wider than r²SCAN's.", "With spin–orbit coupling a gap in r²SCAN+rVV10 is usually too narrow, so it needn't be nearer the real one than the gap without."], "caution": "Some of these results are doubtful; see the notes after them.", "values": {"magnetic_order": "antiferromagnetic", "kind_of_order_is_decided_in_this_method": true, "net_moment_μB_per_formula_unit": 0.0, "site_moments_μB": {"U": [2.0, -2.0]}, "with_spin_orbit": {"sizes_of_spin_moments_μB": {"U": 1.86}}, "without_it_on_the_same_k_points": {"sizes_of_spin_moments_μB": {"U": 2.0}}, "list_of_orders": [{"order": "the ground state's order (spins opposed in 2/3 of the U–U pairs at 7.17 Å and none at 8.05 Å)", "energy_meV_per_magnetic_atom": -49}, {"order": "spins opposed in 2/3 of the U–U pairs at 7.17 Å and all at 8.05 Å", "energy_meV_per_magnetic_atom": -49}, {"order": "parallel spins", "energy_meV_per_magnetic_atom": 0}, {"order": "spins opposed in none of the U–U pairs at 7.17 Å and all at 8.05 Å", "energy_meV_per_magnetic_atom": 0.0}]}, "structure": {"cell": {"a": 7.182, "b": 12.469, "c": 8.032, "beta": 107.54}, "sites": [["K", "4g", 0, 0.1678, 0], ["Y", "4h", 0, 0.3332, 0.5], ["U", "2c", 0, 0, 0.5], ["Se", "4i", 0.2618, 0, 0.296], ["Se", "8j", 0.2338, 0.1658, 0.7046]], "relaxed_in": "r²SCAN+rVV10", "starting_structure": "a calculated one from the Alexandria database"}, "ground_state": {"method": "r²SCAN+rVV10", "program": "dft", "energy_above_hull_meV_per_atom": 11}, "notes_on_the_results": {"notes": ["By their coarse meshes of k-points, the list's energies can be several meV off.", "Spins are opposed in 2/3 of the U–U pairs at 7.19 Å and in none at 8.03 Å. The spins form alternating (110) layers, 6.0 Å apart. With its spins parallel, the net moment is 2.00 μB per formula unit, which counts the spin outside the spheres too.", "This is the lowest state found from seven collinear starts. The list's distances and energies, per U, are from rougher runs with fewer k-points, on the structure relaxed from parallel spins. With the two compared states relaxed and with the full k-points, this state lies 53 meV per U below parallel spins. The list leaves out further states, from −0.5 up.", "In its magnetic order, a distortion strains the crystal by up to 0.3%, which is averaged out in the structure that is given.", "The ground state's band edges weren't searched for again with spin–orbit coupling, so its gap with that may be too wide."]}}